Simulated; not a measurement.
{"formula": "NdFeSi", "space_group": "P4/nmm", "property": "electric field gradients and quadrupole couplings", "method": {"name": "r²SCAN", "program": "our DFT code", "known_error": "In our tests on 74 crystals, none a known magnet or with a U, 83 quadrupole couplings lay typically 10% from the measured ones, but small ones can be far off, and in four salts with nearly degenerate d orbitals Fe's Mössbauer splittings were mostly 1.6 to 3 times too large."}, "notes": ["The gradients are for atoms at rest. Vzz is the tensor's principal value of largest size.", "The gradients are those of the magnetic state, whose order, uneven filling of the orbitals or slight distortion can give a site a gradient or an asymmetry that the structure's symmetry forbids. Where it makes a site's atoms differ, the largest is given.", "In our tests on five metals of lanthanides with 4f in the core, each relaxed in both codes, our DFT code's and VASP's gradients at atoms other than the lanthanide and Pt differed by up to a quarter, and small ones and their asymmetries by more.", "The remaining notes are on the crystal's structure and ground state.", "Nd is calculated as trivalent, with its 4f electrons held in the core, so their moment and levels are left out. Its PAW file is pslibrary's, regenerated with an added f projector that was set by agreement with VASP.", "r²SCAN puts the magnetic metals Cr, Fe and Co too low in energy beside many of their compounds, so one that has been made can seem unstable, most of all where that element is among its competing phases.", "r²SCAN can give a metal moments that are too large, or that the real one lacks, and can choose the wrong order."], "caution": "Some of these results are doubtful; see the notes after them.", "values": {"sites": {"Nd": {"Vzz_1e21_V_per_m2": null}, "Fe": {"Vzz_1e21_V_per_m2": -0.76, "asymmetry": 0.05, "Vzz_axis": "at right angles to c"}, "Si": {"Vzz_1e21_V_per_m2": 0.88, "asymmetry": 0.18}}}, "structure": {"origin_choice": 2, "cell": {"a": 4.155, "c": 6.837}, "sites": [["Nd", "2c", 0.25, 0.25, 0.3228], ["Fe", "2a", 0.75, 0.25, 0], ["Si", "2c", 0.25, 0.25, 0.8178]], "relaxed_in": "r²SCAN", "starting_structure": "a calculated one from the Materials Project"}, "ground_state": {"method": "r²SCAN", "program": "our DFT code", "energy_above_hull_meV_per_atom": 67, "magnetic_order_without_4f_moments": "antiferromagnetic"}, "notes_on_the_results": {"notes": ["In 10²¹ V/m², Vzz comes out as +3.27 (asymmetry 0.36) at Nd. That isn't given as a value, since the 4f electrons are frozen as a round shell, which leaves out their own gradient.", "By Löwdin's projections, Fe's d orbitals hold 6.79 electrons, and dxy + dx²−y² − (dxz + dyz)/2 − dz² is +0.01, with z along the axis of Vzz. These counts move charge from anions to cations, so they compare only between sites with like neighbours, and to about 0.03 electron. A positive imbalance makes Vzz more positive, but uneven p orbitals, which aren't counted, often outweigh it.", "At Si, a coarser mesh of k-points may change the gradient by up to a quarter, or by 0.04 × 10²¹ V/m² where it is small.", "The remaining notes are on the crystal's structure and ground state.", "Learned potentials relaxed some other structures of this formula and put them higher, and DFT didn't calculate them, so one may still be lower.", "In its magnetic order, a distortion strains the crystal by up to 0.7%, which is averaged out in the structure that is given."]}, "run_times": {"this_property": ["Our DFT code, r²SCAN single point with electric field gradients, 2 runs (12 atoms, spin-polarised): 37 s (360 k-points) and 67 s (784 k-points) on 16 vCPUs (AMD EPYC).", "Our DFT code, r²SCAN single point (12 atoms, 360 k-points, spin-polarised): 33 s on 16 vCPUs (AMD EPYC).", "Together these used 37 vCPU-minutes."]}}